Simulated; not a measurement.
{"formula": "Rb2(OH)Br", "space_group": "P2_1/m", "property": "Bader charges", "method": {"name": "r²SCAN+rVV10, with Bader's analysis of the density", "program": "our DFT code", "known_error": "In our tests on over 100 crystals, our DFT code's and VASP's mean charges of an element differed by 0.01 e in the median, and by about 0.3 e at most, in perchlorates, where our DFT code's match a calculation with all the electrons."}, "notes": ["A Bader charge is not an oxidation state: in a salt it's usually smaller, and in an alloy it also counts how the atoms share the space.", "Our own script averages the atoms' charges, and gives any maximum of the density on a bond between two like atoms of a non-metal or metalloid to those atoms.", "The remaining notes are on the crystal's structure and ground state.", "The gap in r²SCAN+rVV10 is typically 20 to 30% too narrow, by our tests."], "structure": {"cell": {"a": 6.848, "b": 4.43, "c": 8.845, "beta": 108.38}, "sites": [["Rb", "2e", 0.207, 0.25, 0.3831], ["Rb", "2e", 0.2175, 0.25, 0.9643], ["O", "2e", 0.808, 0.25, 0.8291], ["H", "2e", 0.6595, 0.25, 0.7886], ["Br", "2e", 0.6764, 0.25, 0.3016]], "relaxed_in": "r²SCAN+rVV10", "starting_structure": "a calculated one from the Materials Project"}, "values": {"mean_charges_e": {"Rb": 0.84, "O": -1.34, "H": 0.49, "Br": -0.83}, "mean_basin_volumes_Å3": {"Rb": 28.4, "O": 20.9, "H": 4.1, "Br": 45.0}}, "ground_state": {"method": "r²SCAN+rVV10", "program": "our DFT code", "energy_above_hull_meV_per_atom": 9, "magnetic_order": "none"}, "run_times": {"this_property": ["Our DFT code, r²SCAN+rVV10 single point with Bader charges (10 atoms, 144 k-points): 24 s on 4 vCPUs (AMD EPYC)."]}}